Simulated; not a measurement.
{"formula": "LaPtAu", "space_group": "Imm2", "property": "electric field gradients and quadrupole couplings", "method": {"name": "r²SCAN", "program": "dft", "known_error": "These runs use's own PAW data, which differ from the ground state's."}, "notes": ["The gradients are for atoms at rest. Vzz is the tensor's principal value of largest size. A coupling is the size of eQVzz/h, for the isotope's tabulated quadrupole moment Q (Stone, IAEA, INDC(NDS)-0833, 2021). A site's number counts its element's sites in the structure's order.", "Spin–orbit coupling is left out, which can move the gradients at and beside Pt and Au. In our tests it moved some heavy elements' by next to nothing, and Bi's in Bi₂Se₃ by over half.", "We haven't compared a gradient at Pt with measurement, so the known error doesn't cover it."], "caution": "Some of these results are doubtful; see the notes after them.", "structure": {"cell": {"a": 4.245, "b": 7.481, "c": 8.832}, "sites": [["La", "2a", 0, 0, 0], ["La", "2b", 0, 0.5, 0.0689], ["Pt", "4d", 0, 0.2257, 0.4089], ["Au", "4d", 0, 0.2924, 0.7125]], "relaxed_in": "r²SCAN", "starting_structure": "a calculated one from the Alexandria database"}, "values": {"sites": {"La1": {"Vzz_1e21_V_per_m2": 9.13, "asymmetry": 0.74, "isotope": "139La", "quadrupole_coupling_size_MHz": 45.5, "highest_NQR_line_MHz": 9.18}, "La2": {"Vzz_1e21_V_per_m2": 4.99, "asymmetry": 0.64, "isotope": "139La", "quadrupole_coupling_size_MHz": 24.9, "highest_NQR_line_MHz": 5.1}, "Pt": {"Vzz_1e21_V_per_m2": -26.5, "asymmetry": 0.86}, "Au": {"Vzz_1e21_V_per_m2": 27.7, "asymmetry": 0.88, "Vzz_axis": "at 86° to its shortest bond (to Pt)", "isotope": "197Au", "quadrupole_coupling_size_MHz": 366, "highest_NQR_line_MHz": 205}}}, "ground_state": {"method": "r²SCAN", "program": "dft", "energy_above_hull_meV_per_atom": 47, "magnetic_order": "none"}, "notes_on_the_results": {"notes": ["By Löwdin's projections in the DFT code, Au's d orbitals hold 9.65 electrons, and dxy + dx²−y² − (dxz + dyz)/2 − dz² is −0.01, with z along the axis of Vzz. These counts move charge from anions to cations, so they compare only between sites with like neighbours, and to about 0.03 electron. A positive imbalance makes Vzz more positive, but uneven p orbitals, which aren't counted, often outweigh it.", "The gradient at Pt is what is left of large parts that cancel.", "The gradient at Au is less sure than the known error says. Those of linear gold(I) were 11 to 38% too small, and those of square-planar gold(III) up to 1.9 mm/s off, most of all where the measured one is near zero.", "At La1, La2 and Pt, a coarser mesh of k-points may change the gradient by up to a quarter, or by 0.04 × 10²¹ V/m² where it is small.", "Where the asymmetry is near 1, Vzz's sign and axis say little.", "The remaining notes are on the crystal's structure and ground state.", "The crystal lies 47 meV per atom above another structure of this formula, one from our own calculations in space group Pnma."]}, "run_times": {"this_property": ["r²SCAN single point with electric field gradients (6 atoms, 2,880 k-points): 2.2 min on 4 vCPUs (Intel Xeon).", "r²SCAN single point with electric field gradients on a coarser k-mesh as a check (6 atoms, 1,536 k-points): 52 s on 4 vCPUs (Intel Xeon).", "r²SCAN single point (6 atoms, 720 k-points): 39 s on 4 vCPUs (Intel Xeon).", "Together these used 15 vCPU-minutes."]}}